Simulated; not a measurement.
{"formula": "CsKSiO3", "space_group": "P-1", "property": "refractive index and optical absorption", "method": {"name": "r²SCAN by independent particles, moved to HSE06's gap, without excitons, local fields, phonons or spin–orbit coupling", "program": "dft", "known_error": "In our tests on 54 crystals with direct gaps over 1.2 eV, it missed the refractive index measured below the gap by 3% on average, while Abbe numbers were about a quarter too high, and absorption near the edge was often only half the measured."}, "notes": ["The remaining notes are on the crystal's structure and ground state.", "The gap in r²SCAN is typically 20 to 30% too narrow, by our tests."], "values": {"refractive_index_at_long_wavelengths": 1.61, "electronic_permittivity": 2.58, "refractive_index_at_589_nm": 1.62, "refractive_index_at_589_nm_by_polarisation": {"at 23° from a": 1.61, "at 44° from c": 1.62, "nearly perpendicular to the ac plane": 1.63}, "birefringence_at_long_wavelengths": 0.018, "birefringence_at_589_nm": 0.019, "abbe_number": 60, "onset_of_direct_absorption_at_1_per_μm_eV": 6.66, "onset_above_band_gap_eV": 1.04, "onset_of_direct_absorption_at_10_per_μm_eV": 7.24, "direct_absorption_at_589_nm_per_μm": 0, "efficiency_of_an_ideal_solar_cell_0.5_μm_thick_by_direct_absorption_percent": 0.0}, "structure": {"cell": {"a": 6.174, "b": 6.412, "c": 6.847, "alpha": 78.12, "beta": 69.4, "gamma": 62.77}, "sites": [["Cs", "2i", 0.2017, 0.4059, 0.2069], ["K", "2i", 0.4489, 0.7827, 0.3474], ["Si", "2i", 0.1285, 0.9387, 0.8202], ["O", "2i", 0.1678, 0.1236, 0.6326], ["O", "2i", 0.186, 0.9776, 0.0355], ["O", "2i", 0.2686, 0.6698, 0.7629]], "relaxed_in": "r²SCAN", "starting_structure": "a calculated one from the Open Quantum Materials Database"}, "ground_state": {"method": "r²SCAN", "program": "dft", "energy_above_hull_meV_per_atom": 28, "magnetic_order": "none"}, "notes_on_the_results": {"notes": ["Every transition is moved up by 0.96 eV, which makes the least direct gap 5.75 eV, as in HSE06. The band gap in HSE06 is 5.63 eV, and without phonons nothing is absorbed between the two.", "The transition across r²SCAN's least direct gap, at Γ, is weak: its Kane energy 2|p|²/m is 0.22 eV, as a mean over polarisations. The first transition at that point whose mean Kane energy is 1 eV or more lies 0.91 eV higher.", "Direct absorption that is under 1 per μm, but can still matter in a thick piece, begins at the least direct gap of 5.75 eV.", "Some polarisation reaches 1 per μm at 6.23 eV, and at 6.77 eV all of them do, a spread of 0.54 eV. The first polarisation lies nearly perpendicular to the ac plane and the last at 17° from a, 86° apart.", "Up to 13 eV, the mean ε₂, smoothed by 0.1 eV, has a peak of 2.1 at 9.2 eV.", "The onsets share the error of HSE06's gap. In our tests on crystals other than halides to which it gave 4 to 6 eV, HSE06 missed 14 measured band gaps by 0.4 eV on average, nearly always too narrow, and 28 edges of absorption by as much, either way."]}, "run_times": {"this_property": ["HSE06 single point with band energies (12 atoms, 3×3×3 k-mesh, bands at 7 k-points): 11 s on 16 vCPUs (Intel Xeon).", "r²SCAN single point with independent-particle optics (12 atoms, 80 k-points, 85 bands, k·p interpolation between the k-points): 95 s on 4 vCPUs (Intel Xeon).", "r²SCAN single point with independent-particle optics (12 atoms, 80 k-points, 1 k-point for the optics, 27 empty bands): 29 s on 4 vCPUs (Intel Xeon).", "Together these used 11 vCPU-minutes."]}}